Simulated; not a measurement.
{"formula": "CuC5N2H5I", "space_group": "P-1", "property": "Bader charges", "method": {"name": "r²SCAN+rVV10, with Bader's analysis of the density", "program": "our DFT code", "known_error": "In our tests on over 100 crystals, our DFT code's and VASP's mean charges of an element differed by 0.01 e in the median, and by about 0.3 e at most, in perchlorates, where our DFT code's match a calculation with all the electrons."}, "notes": ["Sites are numbered by element in the order of the structure's list, and are given only where an element's atoms differ by 0.05 e or more.", "A Bader charge is not an oxidation state: in a salt it's usually smaller, and in an alloy it also counts how the atoms share the space.", "Our own script averages the atoms' charges, and gives any maximum of the density on a bond between two like atoms of a non-metal or metalloid to those atoms.", "The values leave out spin–orbit coupling.", "The remaining notes are on the crystal's structure and ground state.", "r²SCAN binds monovalent Cu in halides too weakly against divalent Cu and the metal, by 0.3 to 0.5 eV for each Cu atom in our tests against measurement. So it makes the real CuCl, CuBr and CuI unstable, and halides with less Cu too stable.", "r²SCAN+rVV10 puts Cu's and Ag's filled d levels too high, so such a compound's gap is typically 0.6 to 1.1 eV too narrow, and can close."], "values": {"mean_charges_e": {"Cu": 0.47, "C": 0.44, "N": -1.3, "H": 0.08, "I": -0.45}, "charges_of_unlike_sites_e": {"C1": -0.03, "C2": 1.13, "C3": 0.0, "C4": 0.57, "C5": 0.51, "H1": 0.07, "H2": 0.12, "H3": 0.06, "H4": 0.04, "H5": 0.11}, "mean_basin_volumes_Å3": {"Cu": 14.3, "C": 9.1, "N": 14.5, "H": 6.2, "I": 41.4}}, "structure": {"cell": {"a": 4.14, "b": 7.679, "c": 10.501, "alpha": 88.56, "beta": 87.9, "gamma": 79.14}, "sites": [["Cu", "2i", 0.1881, 0.3786, 0.0613], ["C", "2i", 0.1332, 0.5621, 0.6574], ["C", "2i", 0.133, 0.2782, 0.3353], ["C", "2i", 0.3871, 0.0118, 0.6752], ["C", "2i", 0.455, 0.0465, 0.4393], ["C", "2i", 0.4823, 0.912, 0.783], ["N", "2i", 0.2139, 0.19, 0.4434], ["N", "2i", 0.2814, 0.2345, 0.2202], ["H", "2i", 0.0286, 0.4452, 0.6376], ["H", "2i", 0.1956, 0.1287, 0.6798], ["H", "2i", 0.2609, 0.5363, 0.7469], ["H", "2i", 0.3054, 0.5787, 0.579], ["H", "2i", 0.3652, 0.9472, 0.8752], ["I", "2i", 0.2355, 0.7144, 0.0854]], "relaxed_in": "r²SCAN+rVV10", "starting_structure": "a measured one from the Crystallography Open Database"}, "ground_state": {"method": "r²SCAN+rVV10", "program": "our DFT code", "energy_above_hull_meV_per_atom": 195, "magnetic_order": "none"}, "run_times": {"this_property": ["Our DFT code, r²SCAN+rVV10 single point with Bader charges (28 atoms, 132 k-points): 23 s on 16 vCPUs (AMD EPYC)."]}}